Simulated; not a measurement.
{"formula": "Sm2Ti2O7", "space_group": "Fd-3m", "property": "lattice thermal conductivity", "of": {"temperature_K": 300}, "method": {"name": "harmonic phonons by finite displacements in r²SCAN", "program": "Our DFT code for the forces and phonopy 4.13 for the interpolation, with our own scripts for the force constants and sums", "known_error": "In our tests of r²SCAN, 11 of 136 crystals with a measured structure had an imaginary mode, and in 7 crystals whose lowest mode was at 20i to 73i cm⁻¹, VASP's lay within 9 cm⁻¹ of it."}, "notes": ["Our tests of these vibrations against measurement had no crystal with a partly filled 4f shell in the core.", "The remaining notes are on the crystal's structure and ground state.", "A real form can lie above another if it is made at high pressure or temperature. DFT can also misrank two forms, as r²SCAN puts rutile above anatase, and hcp Co above bcc.", "Sm is calculated as trivalent, with its 4f electrons held in the core, so their moment and levels are left out. Its PAW file is pslibrary's, regenerated with an added f projector that was set by agreement with VASP.", "Sm's empty 4f level may really lie below the conduction band, and narrow the gap.", "The gap in r²SCAN is usually too narrow, unless a real 4f level lies inside it."], "caution": "Some of these results are doubtful; see the notes after them.", "structure": {"origin_choice": 2, "cell": {"a": 10.231}, "sites": [["Sm", "16c", 0, 0, 0], ["Ti", "16d", 0.5, 0.5, 0.5], ["O", "8a", 0.125, 0.125, 0.125], ["O", "48f", 0.4235, 0.125, 0.125]], "relaxed_in": "r²SCAN", "starting_structure": "a calculated one from the Materials Project"}, "values": {"conductivity_W_per_m_K": null}, "ground_state": {"method": "r²SCAN", "program": "our DFT code", "energy_above_hull_meV_per_atom": 28, "magnetic_order_without_4f_moments": "none"}, "notes_on_the_results": {"notes": ["No conductivity was calculated, since the Boltzmann equation needs every phonon to be real.", "There are imaginary modes at 3 of the 3 wavevectors that were calculated. The lowest calculated mode is 35i cm⁻¹ at Γ. It has 86% of its kinetic energy on Ti and 14% on Sm. Ti moves furthest. So the crystal would distort at 0 K, unless zero-point motion prevents it. Heat can make such a structure stable, which harmonic phonons can't show.", "The remaining notes are on the crystal's structure and ground state.", "The crystal lies 28 meV per atom above another structure of this formula, one built by analogy with a form of Tm₂Ti₂O₇, in space group P2_1."]}, "run_times": {"this_property": ["Our DFT code, r²SCAN single point (22 atoms, 4×4×4 k-mesh): 13 s on 4 vCPUs (AMD EPYC).", "Our DFT code, r²SCAN single point, 19 runs: from 10 s (22 atoms, 4×4×4 k-mesh) to 42 s (44 atoms, 32 k-points) on 16 vCPUs, summing to 8.2 min.", "Our DFT code, r²SCAN DFPT permittivity and Born charges with their ground state (22 atoms, 4×4×4 k-mesh, 4×4×4 k-mesh for the field's response in a reduced basis): 7.3 min on 4 vCPUs (Intel Xeon Platinum 8488C).", "phonopy, phonon spectrum and thermal properties from given force constants (22 atoms): 4 s on 4 vCPUs (AMD EPYC).", "phonopy, phonon density of states from given force constants (22 atoms): 3 s on 4 vCPUs (AMD EPYC).", "Together these used 2.7 vCPU-hours."]}}